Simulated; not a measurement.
{"formula": "KCuCoSe3", "space_group": "P2_1/m", "property": "band gap", "method": {"name": "HSE06, without phonons or spin–orbit coupling", "program": "dft", "known_error": "In our tests HSE06 closed several narrow gaps, of up to 0.3 eV, and an optical one of 0.75 eV. A zero can also be false where the real crystal has a lower symmetry."}, "notes": ["The calculation keeps the crystal's symmetry, so it could miss a gap that needs orbitals or charges to order, or atoms to pair."], "structure": {"cell": {"a": 8.23, "b": 3.65, "c": 9.457, "beta": 113.91}, "sites": [["K", "2e", 0.2668, 0.25, 0.2358], ["Cu", "2e", 0.4284, 0.25, 0.8997], ["Co", "2e", 0.8276, 0.25, 0.3528], ["Se", "2e", 0.3625, 0.25, 0.6327], ["Se", "2e", 0.7458, 0.25, 0.0696], ["Se", "2e", 0.9732, 0.25, 0.6266]], "relaxed_in": "r²SCAN", "starting_structure": "a calculated one from the Open Quantum Materials Database"}, "values": {"band_gap_eV": 0.0}, "ground_state": {"method": "r²SCAN", "program": "dft", "energy_above_hull_meV_per_atom": 52, "band_gap_eV": 0.0, "magnetic_order": "none"}, "run_times": {"this_property": ["HSE06 single point with band energies (12 atoms, 70 k-points, bands at 11 k-points): 2.1 min on 16 vCPUs (Intel Xeon).", "HSE06 single point (12 atoms, 70 k-points): 43 s on 16 vCPUs (Intel Xeon).", "Together these used 46 vCPU-minutes."]}}